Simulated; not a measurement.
{"material": "amorphous Sc₀.₇Hf₀.₃O₁N₀.₄₃ on 4H-SiC", "family": "amorphous insulators on GaN and silicon carbide", "design": {"channel": "4H-SiC", "host": "Sc", "guest": "Hf", "share": 0.3, "nitrogen": 0.3}, "what": "band alignment of amorphous Sc₀.₇Hf₀.₃O₁N₀.₄₃ on 4H-SiC(0001)", "method": "The line-up is the mean of 8 stacks in r²SCAN, and the insulator's edges are the median of 6 vibrating cells in dielectric-dependent PBE0. All were quenched with the learned potential PET-MAD. The channel's edges are HSE06's, with spin–orbit coupling. The code is our DFT code, but for the channel's lattice and spin–orbit shift and the permittivity, which are VASP's. The interfaces are abrupt, with no interlayer. A stack has a gap if r²SCAN gives it over 0.3 eV at its one k-point. The others are averaged in, and the barriers are unsound if they are the majority. VASP is version 6.6.1, in our patched build r9 for the channel, and our patched build r10 for the permittivity. Stacks and cells of the glass are tested by their structures, with limits of our own, and those that fail are left out of the means. A stack fails if no chain of bonds leads through its insulator, if it holds a molecule of N₂, or if it partly crystallised. A cell of the glass fails for either of the last two reasons, and also counts as partly crystallised if neighbouring cations' bond-order vectors q₆ overlap by over 0.5 on average. One with a bond between two anions is also run in r²SCAN on 2×2×2 k-points, and fails unless it has a gap of at least 0.5 eV there. Any that fail several tests are counted under only one. The method's own check against measurements was made without these tests. PET-MAD gives forces in two ways, as the gradient of its energy and by a quicker direct prediction, which needn't agree with it. The glass alone was quenched with the gradient. The stacks, and the glasses in the method's own check against measurements, were quenched with the direct forces. On average, the middles of the stacks' films are 97% as dense as the glass. The optical permittivity is from r²SCAN in VASP.", "check_against_measurements": {"summary": "Barriers for holes were compared with 18 photoemission values from three groups, mostly of simple oxides on GaN. A change of insulator within one group's values was 0.63 eV off, against 1.03 eV for predicting no change, but among the metal oxides alone it was hardly better than predicting no change. Barriers for electrons failed the same check (1.6 eV off, no better than no change), and oxynitrides, the interface's own dipole and the other properties are unchecked.", "properties": {"barrier for holes": {"bar": "missed, with an error in a change of 0.63 eV, where 0.5 was allowed and predicting no change gives 1.03", "least_change_taken_as_resolved": "0.65 eV"}}, "failed": {"barrier for electrons": "an error in a change of 1.63 eV, against a bar of 0.50 and 1.60 for predicting no change"}}, "known_limit": "Against 12 measured cases on GaN and SiC, ten of this method's conduction edges were within about 0.8 eV, as often high as low. MgO's was about 3 eV too low, and that of an oxide of Al and Ti 1.5 eV too high. So a change in the barrier for electrons between insulators was no better than predicting none.", "caveats": ["By our own rule, a cell is partly crystallised if its cations' strongest Bragg peak is over half a perfect crystal's. Glassy ones have 0.15 to 0.4 of it, and some lie between.", "The hybrid's gaps of these glasses can miss those of real films by about 2 eV either way. Silica's is 9.9 eV against a measured 8.9 (Afanas'ev and Stesmans, 2000), and MgO's barriers on GaN are 2.3 eV for holes and 0.1 for electrons, against a measured 1.2 and 2.8 (Supardan and colleagues, 2019)."], "percent_of_stacks_with_a_gap": null, "channel_gap_ev": 3.137, "values": {"electron_barrier_ev": null, "hole_barrier_ev": null, "insulator_gap_ev": 4.175, "density_g_cm3": 5.594, "optical_permittivity": 5.027}, "standard_errors_of_sampling": {"electron_barrier_ev": null, "hole_barrier_ev": null, "insulator_gap_ev": 0.055, "density_g_cm3": 0.046, "optical_permittivity": 0.04}, "tests_of_the_structures": {"stacks": {"calculated": 10, "passed": 8, "partly_crystallised": 2}, "cells_of_the_glass": {"calculated": 6, "passed": 6}}, "definitions": "The barrier for holes is the channel's valence edge less the insulator's, and that for electrons is the insulator's conduction edge less the channel's. By our own rule, the glass's valence edge passes over one filled level for every 20 anions, which in oxides usually puts it 0.2 to 0.7 eV under the highest, and with nitrogen can put it further. Its conduction edge passes over up to as many empty levels that are spread over fewer than ten atoms.", "notes_on_the_results": {"why_null": "Values of percent_of_stacks_with_a_gap, electron_barrier_ev and hole_barrier_ev that aren't known to be sound are left out."}, "run_times": ["r²SCAN and HSE06 on the channel's crystal in our DFT code (8 atoms): 8 s on 16 vCPUs (Intel Xeon).", "melt and quench of the insulator on the channel with PET-MAD, 10 runs (276 atoms): 766 to 2,178 s each on 16 vCPUs (AMD EPYC, Intel Xeon).", "r²SCAN relaxation of the stack in our DFT code, 10 runs (372 atoms): 337 to 952 s each on 16 vCPUs (Intel Xeon).", "melt, quench and vibrations of the glass with PET-MAD, on its energy's gradient, 6 runs (107 atoms): 3,711 to 3,853 s each on 4 vCPUs (AMD EPYC).", "r²SCAN relaxation of the glass in our DFT code, 6 runs (107 atoms): 120 to 428 s each on 16 vCPUs (AMD EPYC, Intel Xeon).", "levels of the glass in our DFT code, once with HSE06 and twice with dielectric-dependent PBE0, 6 runs (107 atoms): 414 to 882 s each on 16 vCPUs (AMD EPYC, Intel Xeon)."]}